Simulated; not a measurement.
{"formula": "Fr2KSbBr6", "space_group": "Fm-3m", "property": "Mössbauer parameters", "of": {"nucleus": "121Sb"}, "method": {"name": "r²SCAN+rVV10", "program": "dft", "known_error": "In our tests its isomer shifts missed 16 measured ones by 0.5 mm/s on average, and its quadrupole couplings missed 83 measured ones of various elements, three of them Sb's, by 10% in the median."}, "notes": ["The parameters are for atoms at rest. Velocities are for the γ ray of 37.13 keV.", "The isomer shift is against InSb, from the density at the nucleus by a straight line that is fitted to the measured shifts of 16 sites. In our tests that line put InSb itself at +0.47 mm/s, and not at zero. How well it ranks similar crystals hasn't been tested.", "The values leave out spin–orbit coupling.", "The remaining notes are on the crystal's structure and ground state.", "Nearly all the compounds of Fr from which the hull is built are copies of like elements' compounds, so a missing competing phase is likelier than usual.", "The gap of a halide in r²SCAN+rVV10 is typically 25 to 35% too narrow, by our tests.", "With spin–orbit coupling a gap in r²SCAN+rVV10 is usually too narrow, so it needn't be nearer the real one than the gap without."], "values": {"sites": {"Sb": {"isomer_shift_mm_per_s": -10.06, "quadrupole_coupling_mm_per_s": 0}}}, "structure": {"cell": {"a": 11.683}, "sites": [["Fr", "8c", 0.25, 0.25, 0.25], ["K", "4a", 0, 0, 0], ["Sb", "4b", 0.5, 0.5, 0.5], ["Br", "24e", 0.2619, 0, 0]], "relaxed_in": "r²SCAN+rVV10", "starting_structure": "a guess, made by putting other elements into another crystal's structure, with its cell estimated from like compounds, by learned potentials and a fit to DFT's volumes"}, "ground_state": {"method": "r²SCAN+rVV10", "program": "dft", "energy_above_hull_meV_per_atom": 35, "magnetic_order": "none"}, "notes_on_the_results": {"notes": ["By Löwdin's projections, Sb's valence shell holds 1.97 s and 2.09 p electrons. These counts move charge from anions to cations, so they compare only between sites with like neighbours, and to about 0.03 electron. In a few test crystals an s electron was worth about −19 mm/s of shift, and a p electron +1."]}, "run_times": {"this_property": ["r²SCAN+rVV10 single point with electric field gradients (10 atoms, 5×5×5 k-mesh): 23 s on 4 vCPUs (Intel Xeon).", "r²SCAN+rVV10 single point (10 atoms, 5×5×5 k-mesh): 29 s on 4 vCPUs (Intel Xeon).", "Together these used 3.5 vCPU-minutes."]}}